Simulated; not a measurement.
{"film": "amorphous Sn–Zn oxide (Sn:Zn = 2:1)", "atoms_in_a_cell": {"Sn": 38, "Zn": 19, "O": 95}, "method": "Plane-wave PAW calculations in our DFT code, on periodic amorphous cells of 52 to 72 metal atoms, which a learned potential quenched and r²SCAN relaxed. The other methods are single points there, and the nuclei are at rest. DD-PBE0 has 1/ε∞ of exact exchange, and HISS is a double range-separated hybrid. DD-RSH-CAM has Thomas and Fermi's range here, counting any filled outer d shells, which isn't fitted to ε(q) as the published method's is. In the gaps that share is 0.261 and that range 1.28 Å⁻¹, while for ε∞ DD-PBE0's share is 1.11 over r²SCAN's ε∞ of the cell. The structures are from the one k-point (¼, ¼, ¼), and the levels and masses from a 2×2×2 mesh that includes Γ. Permittivities are by perturbation theory, with the field on a shifted 2×2×2 mesh in r²SCAN, and at that one k-point in DD-PBE0, which lowered a hybrid's ε∞ by 1% in a cell of InGaZnO₄. The middle of the smooth cutoff is at 540 eV, or 510 in the hybrids and 570 in TASK, and the ageing's trials were at 330.", "film's_making": "The film is modelled by 6 cubic and periodic cells of 152 atoms, with no surface and no hydrogen of their own. They're fully oxidised (Sn at +4, Zn at +2), so no cation dopes them, and they have no carriers. A learned potential cooled each from a melt, at 30 K/ps from 1,900 to 700 K, at no pressure. Its cations began mixed at random, and cells so small can't show whether they would separate. r²SCAN relaxed the cells to zero pressure, though a cube keeps a shear stress, mostly of 1 to 2 GPa, and aged them: it put a vacancy (neutral, and +2) or a proton at each O, or a hydride beside each metal atom, relaxed, undid that and relaxed again, and kept forms that were over 0.04 eV lower with no O–O or metal–metal bond. A wider search can still find lower ones. A sputtered or ALD film isn't made so, and its structure may differ.", "definitions": "The gap is from the highest filled level to the lowest empty one. The former is a localised tail state, so it isn't a Tauc gap. An edge's zero is the electrostatic potential within 0.5 Å of the O nuclei, less the free atom's, as a mean. It depends on the PAW datasets, so only changes between films in one method mean anything. Those aren't band offsets, since the zero moves with O's neighbours, as a core level does. The mass is the mean of three at the conduction band's minimum, with no carriers. The ions' part is harmonic and at fixed strain, and one soft mode can raise it greatly, so a film's is its cells' median. A metal atom is bonded to each O within 2.6 Å for Sn and 2.5 Å for Zn. The number of atoms that a state is spread over is the inverse of the sum of their shares' squares. Bragg strength is the mean of the three largest |⟨exp(ik·r)⟩|², and crystal-like atoms are counted by Steinhardt's q₆, each for the more ordered of the cations and the anions. A cell that passed 0.35 or 25% was dropped.", "known_errors": "The following tests are of the same methods in amorphous In–Ga–Zn oxides, and not in this film. In one cell of InGaZnO₄, Γ alone gave gaps within 0.05 eV (1.1%) of this mesh's in r²SCAN, TASK, HSE06, PBE0, DD-RSH-CAM and G₀W₀, and finer meshes raised r²SCAN's ε∞ by 0.4%. G₀W₀'s gap there, at Γ, was 21% wider from HSE06 than from r²SCAN. Before any ageing, eight cells of InGaZnO₄ that were three times as large had mean gaps at Γ 11 ± 4% narrower in r²SCAN and 7 ± 2% in HSE06 than eight of 168 atoms (with standard errors). So the gap isn't converged in size, probably since a larger cell holds a deeper tail state. In r²SCAN those cells were 1.3 ± 0.8% denser, and their mean bonds 0.1 to 0.2% longer. For ten cells drawn at random across the films, r²SCAN in VASP (at 600 eV, with its own PAW datasets) gave gaps at Γ 1.2 to 2.7% narrower than our DFT code's, and pressures of 0.8 to 1.1 GPa, which our DFT code's stiffnesses turn into 0.8 to 1.2% more volume. With harder datasets, at 750 eV and Γ alone, one of them had −0.6 GPa.", "lab_check": "Measured amorphous oxides with Sn, Si or Mg were compared with the nearest of our films, or with a mean of two. Films with W, Al, Hf or any other added cation weren't checked, nor were any masses, edges or permittivities. Four densities, of In–Si and In–Sn oxides, were 7.2% off in r²SCAN (root mean square), and their changes by 60% of the measured ones, which misses our bars of 5 and 50%. In–Si's three were 5 to 9% too high and In–Sn's 4% too low, but they were measured in different ways. With no bar set, ours were 16 and 21% denser than an ALD Sn–Zn oxide and SnO₂ from solution. The peaks of nine In–O, Sn–O and Zn–O bond lengths were 0.8% off (root mean square), within our bar of 2%. Against six measured gaps of oxides with Sn or Mg, HSE06's were 17 to 45% too narrow (31% on average), which misses our bar of 15%, r²SCAN's 63% and TASK's 36%, while DD-RSH-CAM's were on average 18% too wide. HISS's and DD-PBE0's were 12 and 15% off, either way (root mean squares). No method gave the changes from film to film better than guessing none, though the papers' ways of reading a gap differ by about as much as their films do. A measured gap is an extrapolated onset, which leaves out the tail states that set these.", "cell": 2, "structure_in_r²SCAN": {"cube's_side_Å": 12.5189, "positions_Å": ["Sn 3.454 8.815 1.630", "Sn 9.255 4.223 12.090", "Sn 7.760 2.880 8.255", "Sn 4.892 2.655 10.739", "Sn 0.449 3.079 6.182", "Sn 8.401 11.381 4.460", "Sn 4.474 12.133 3.626", "Sn 4.617 5.703 0.099", "Sn 7.864 10.712 0.751", "Sn 1.808 12.325 1.577", "Sn 7.804 1.358 11.343", "Sn 5.435 4.238 3.204", "Sn 12.519 4.355 11.229", "Sn 1.463 8.792 8.637", "Sn 8.742 7.710 5.385", "Sn 2.831 4.250 9.008", "Sn 7.125 4.864 5.854", "Sn 10.802 2.148 9.206", "Sn 6.955 1.605 5.432", "Sn 0.454 9.007 2.623", "Sn 5.213 9.066 4.788", "Sn 8.149 1.707 2.002", "Sn 11.565 2.052 1.067", "Sn 4.534 7.303 7.409", "Sn 1.812 7.263 12.009", "Sn 7.150 9.012 8.355", "Sn 12.034 11.313 8.747", "Sn 9.519 6.004 9.527", "Sn 1.822 8.248 5.458", "Sn 4.712 11.980 0.240", "Sn 11.895 6.122 4.409", "Sn 6.848 7.222 2.684", "Sn 11.530 0.341 5.970", "Sn 5.399 11.703 9.507", "Sn 4.745 8.137 10.571", "Sn 8.511 11.952 8.129", "Sn 3.835 4.473 5.972", "Sn 2.031 2.615 3.258", "Zn 6.373 5.408 9.589", "Zn 11.775 11.985 11.630", "Zn 5.434 11.438 6.332", "Zn 4.930 2.108 1.270", "Zn 9.148 5.418 2.718", "Zn 4.482 1.406 7.624", "Zn 9.732 9.494 10.589", "Zn 1.891 1.393 11.488", "Zn 2.141 10.515 11.108", "Zn 11.111 11.549 2.388", "Zn 10.995 9.734 4.742", "Zn 12.195 5.245 1.714", "Zn 7.946 7.123 12.094", "Zn 0.292 5.569 8.242", "Zn 11.401 7.904 7.244", "Zn 2.317 11.434 7.383", "Zn 2.370 5.922 3.099", "Zn 9.488 8.729 1.920", "Zn 10.131 4.652 6.819", "O 10.475 11.821 7.453", "O 1.236 8.561 10.631", "O 5.686 5.761 1.805", "O 5.660 8.960 6.881", "O 5.146 8.534 2.754", "O 7.177 5.250 3.743", "O 9.692 2.329 11.026", "O 2.829 2.719 10.412", "O 12.096 3.546 9.499", "O 4.718 4.455 9.811", "O 5.443 5.850 6.259", "O 9.018 1.313 8.613", "O 6.494 2.700 2.504", "O 10.903 6.244 8.149", "O 12.332 7.073 2.634", "O 7.390 12.300 10.130", "O 6.437 10.763 4.611", "O 5.675 3.436 5.157", "O 3.785 7.793 5.545", "O 11.092 3.948 0.540", "O 5.893 9.679 9.870", "O 10.839 7.557 5.419", "O 8.687 5.678 0.836", "O 3.860 3.091 2.561", "O 11.866 0.554 9.811", "O 10.671 5.341 11.021", "O 0.888 7.289 7.363", "O 9.558 3.905 8.533", "O 0.599 5.774 0.019", "O 0.386 2.505 12.043", "O 4.794 1.092 9.521", "O 8.219 3.085 6.039", "O 3.464 6.458 11.127", "O 0.307 9.296 4.687", "O 2.358 8.515 3.313", "O 3.482 8.258 8.938", "O 7.851 0.769 3.773", "O 10.607 11.844 4.448", "O 2.219 9.559 6.900", "O 3.136 6.678 1.250", "O 5.184 0.642 5.206", "O 5.732 1.229 12.068", "O 7.627 8.325 1.193", "O 3.898 10.620 4.775", "O 1.360 5.367 9.969", "O 8.341 7.760 7.371", "O 1.334 6.395 4.808", "O 3.462 10.909 1.646", "O 10.870 4.920 3.229", "O 0.749 1.561 2.056", "O 5.961 6.942 11.729", "O 11.021 9.564 2.655", "O 8.041 5.194 10.648", "O 8.887 7.721 10.401", "O 3.234 0.914 0.504", "O 11.262 10.603 10.469", "O 7.957 2.848 0.293", "O 6.451 1.619 7.392", "O 8.907 5.714 5.737", "O 10.025 2.110 2.360", "O 0.147 1.626 4.862", "O 1.248 12.015 12.094", "O 3.821 3.155 7.489", "O 8.771 10.113 8.918", "O 0.574 11.071 2.430", "O 1.189 4.365 2.720", "O 3.647 8.923 12.093", "O 9.148 9.694 5.304", "O 1.437 8.777 0.843", "O 11.160 0.127 0.776", "O 7.092 4.703 7.905", "O 3.944 5.287 4.112", "O 6.062 10.545 0.122", "O 11.413 2.053 7.154", "O 8.656 10.771 2.570", "O 5.921 7.242 8.981", "O 6.787 7.818 4.637", "O 0.522 12.098 7.050", "O 9.415 9.831 12.507", "O 8.909 7.345 3.300", "O 1.302 4.005 7.655", "O 8.145 0.233 0.546", "O 6.932 2.747 10.130", "O 4.806 3.750 12.482", "O 4.123 11.940 7.714", "O 2.734 0.594 3.319", "O 12.041 9.384 8.160", "O 8.196 12.508 6.139", "O 6.635 11.171 7.871", "O 3.985 11.422 10.956", "O 3.247 5.731 7.542", "O 2.267 3.258 5.173", "O 1.533 10.828 9.229", "O 11.805 4.683 5.881", "O 5.500 0.144 2.038"], "greatest_shear_stress_from_being_held_cubic_GPa": 1.2}, "network_in_r²SCAN": {"percent_of_atoms_by_their_number_of_bonds": {"Sn": {"5": 24, "6": 76}, "Zn": {"4": 58, "5": 37, "6": 5}, "O": {"2": 4, "3": 72, "4": 24}}, "bonds'_quartiles_Å": {"Sn–O": [2.024, 2.063, 2.113], "Zn–O": [1.953, 2.024, 2.094]}, "percent_of_linked_polyhedra_that_share": {"a corner": 73, "an edge": 25, "a face": 1}, "radius_of_a_cell's_widest_void_to_the_nuclei_Å": 2.7, "Bragg_strength": 0.13, "percent_of_crystal-like_atoms": 2, "mean_Bader_charges_e": {"Sn": 2.54, "Zn": 1.35, "O": -1.29}}, "edge_states_in_HSE06": {"highest_filled": {"atoms_that_it_is_spread_over": 6, "percent_on": {"Sn": 2, "Zn": 12, "O": 86}}, "lowest_empty": {"atoms_that_it_is_spread_over": 135, "percent_on": {"Sn": 35, "Zn": 11, "O": 54}}}, "warnings_on_these_values": ["permittivities: soft_polar_mode", "DD-PBE0's ε∞: coarse_field_mesh"], "values": {"gap, in eV": {"r²SCAN": 1.11, "TASK": 1.91, "HSE06": 2.19, "HISS": 3.1, "DD-PBE0": 3.0, "DD-RSH-CAM": 3.83}, "valence edge against a reference at the O atoms, in eV": {"r²SCAN": -9.99, "TASK": -10.44, "HSE06": -10.8, "HISS": -11.8, "DD-PBE0": -11.29, "DD-RSH-CAM": -12.12}, "conduction edge against a reference at the O atoms, in eV": {"r²SCAN": -8.88, "TASK": -8.53, "HSE06": -8.61, "HISS": -8.69, "DD-PBE0": -8.3, "DD-RSH-CAM": -8.29}, "electron's effective mass, in m₀": {"r²SCAN": 0.233, "TASK": 0.284, "HSE06": 0.252}, "optical permittivity ε∞": {"r²SCAN": 4.17, "DD-PBE0": 3.74}, "ions' part of the static permittivity": {"r²SCAN": 9.8}, "density, in g/cm³": {"r²SCAN": 6.16}, "mean Sn–O bond, in Å": {"r²SCAN": 2.082}, "mean Zn–O bond, in Å": {"r²SCAN": 2.042}, "mean number of bonds of Sn": {"r²SCAN": 5.76}, "mean number of bonds of Zn": {"r²SCAN": 4.47}, "mean number of bonds of O": {"r²SCAN": 3.2}}, "ageing_in_r²SCAN": {"trials": 457, "distinct_lower_forms_found,_summed_over_their_rounds": 4, "lower_forms_taken": 1, "each_cell's_fall_in_energy_eV": [0.2], "like_trials_afterwards_at_random_sites": 24, "falls_of_over_0.04_eV_in_those": []}, "note_on_the_runs": "A run of the ageing, or of its test, holds up to about 50 relaxations, of which only the longest gives the steps and atoms below. A figure in a warning there is one run's.", "run_times": ["anneals by molecular dynamics, and relaxations with a learned potential, and not DFT, 3 runs (152 atoms): 97 to 823 s each on one shared H100.", "r²SCAN relaxation of the atoms and the volume, in our DFT code, 2 runs (152 atoms): 82 to 113 s each on 16 vCPUs (Intel Xeon).", "rough r²SCAN relaxations that age the cell, in our DFT code, 153 runs (151 to 153 atoms): 212 to 1,486 s each on 8 vCPUs (AMD EPYC, Intel Xeon).", "r²SCAN relaxations of the ageing's lower forms, in our DFT code (152 atoms): 190 s on 16 vCPUs (Intel Xeon).", "permittivities by perturbation theory, in r²SCAN and then DD-PBE0, in our DFT code (152 atoms): 85 s on one H100.", "single points in r²SCAN, TASK, HSE06, HISS, DD-PBE0, DD-RSH-CAM, with the search for lower states, in our DFT code (152 atoms): 153 s on one H100.", "effective masses by perturbation theory, in r²SCAN, TASK and HSE06, in our DFT code (152 atoms): 21 s on one H100.", "r²SCAN relaxations that test the cell's ageing, in our DFT code (151 atoms): 2,029 s on 16 vCPUs (AMD EPYC)."]}